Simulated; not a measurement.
{"formula": "La2GeI2", "space_group": "P-3m1", "property": "band gap", "method": {"name": "HSE06, without phonons or spin–orbit coupling, but for the values that name the coupling", "program": "dft"}, "notes": ["The change that spin–orbit coupling makes to the gap is from HSE06 made self-consistent with it.", "In our tests on 16 gaps under 4 eV, HSE06 with the coupling was 0.2 eV narrower than measured on average, and it can be 1 eV narrower in an ionic crystal."], "structure": {"cell": {"a": 4.471, "c": 10.877}, "sites": [["La", "2d", "1/3", "2/3", 0.1544], ["Ge", "1a", 0, 0, 0], ["I", "2d", "1/3", "2/3", 0.6564]], "relaxed_in": "r²SCAN+rVV10", "starting_structure": "a measured one from the Crystallography Open Database"}, "values": {"band_gap_eV": 0.65, "gap_type": "indirect", "valence_top_at": "Γ", "conduction_bottom_at": "M", "least_direct_gap_eV": 0.74, "least_direct_gap_at": "M", "band_gap_with_spin_orbit_eV": 0.55, "least_direct_gap_with_spin_orbit_eV": 0.72}, "ground_state": {"method": "r²SCAN+rVV10", "program": "dft", "energy_above_hull_meV_per_atom": 0, "band_gap_eV": 0.54, "band_gap_with_spin_orbit_eV": 0.46, "magnetic_order": "none"}, "notes_on_the_results": {"on_the_method": {"known_error": "In our tests on 27 semiconductors to which it gave under 1 eV, HSE06 missed the measured gap by 0.2 eV on average."}}, "run_times": {"this_property": ["HSE06 single point, 2 runs (5 atoms): 8 s (36 k-points) and 11 s (72 k-points) on 16 vCPUs (AMD EPYC).", "HSE06+SOC single point (5 atoms, 36 k-points): 45 s on 16 vCPUs (AMD EPYC).", "Together these used 17 vCPU-minutes."]}}